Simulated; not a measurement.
{"formula": "ScPd7Te2", "space_group": "I4/mmm", "property": "electric field gradients and quadrupole couplings", "method": {"name": "r²SCAN", "program": "our DFT code", "known_error": "In our tests on 74 crystals, 83 quadrupole couplings of various elements lay typically 10% from the measured ones, and within 25% four times in five, though small ones can be far off."}, "notes": ["The gradients are for atoms at rest. Vzz is the tensor's principal value of largest size. A coupling is the size of eQVzz/h, for the isotope's tabulated quadrupole moment Q (Stone, IAEA, INDC(NDS)-0833, 2021). A site's number counts its element's sites in the structure's order.", "Spin–orbit coupling is left out, which can move the gradients at and beside Te. In our tests it moved some heavy elements' by next to nothing, and Bi's in Bi₂Se₃ by over half."], "caution": "Some of these results are doubtful; see the notes after them.", "structure": {"cell": {"a": 4.059, "c": 22.056}, "sites": [["Sc", "2a", 0, 0, 0], ["Pd", "2b", 0, 0, 0.5], ["Pd", "4d", 0, 0.5, 0.25], ["Pd", "8g", 0, 0.5, 0.0874], ["Te", "4e", 0, 0, 0.3324]], "relaxed_in": "r²SCAN", "starting_structure": "a calculated one from the Alexandria database"}, "values": {"sites": {"Sc": {"Vzz_1e21_V_per_m2": 0.12, "asymmetry": 0.0, "Vzz_axis": "along c", "isotope": "45Sc", "quadrupole_coupling_size_MHz": 0.664, "highest_NQR_line_MHz": 0.142}, "Pd1": {"Vzz_1e21_V_per_m2": -3.9, "asymmetry": 0.0, "isotope": "105Pd", "quadrupole_coupling_size_MHz": 62.2, "highest_NQR_line_MHz": 18.7}, "Pd2": {"Vzz_1e21_V_per_m2": 3.03, "asymmetry": 0.0, "isotope": "105Pd", "quadrupole_coupling_size_MHz": 48.3, "highest_NQR_line_MHz": 14.5}, "Pd3": {"Vzz_1e21_V_per_m2": 3.1, "asymmetry": 0.27, "isotope": "105Pd", "quadrupole_coupling_size_MHz": 49.4, "highest_NQR_line_MHz": 14.6}, "Te": {"Vzz_1e21_V_per_m2": 1.69, "asymmetry": 0.0}}}, "ground_state": {"method": "r²SCAN", "program": "our DFT code", "energy_above_hull_meV_per_atom": 44, "magnetic_order": "none"}, "notes_on_the_results": {"notes": ["The gradient at Pd1, Pd2 and Pd3 is what is left of large parts that cancel. In our repeats of gradients over 0.3 × 10²¹ V/m² that passed our other checks, our DFT code's and VASP's sizes differed by over a quarter at 3 of 36 sites of Pd and 12 of 55 of Pt.", "At Pd1, Pd2, Pd3 and Te, a coarser mesh of k-points may change the gradient by up to a quarter, or by 0.04 × 10²¹ V/m² where it is small."]}, "run_times": {"this_property": ["Our DFT code, r²SCAN single point with electric field gradients (10 atoms, 2,304 k-points): 19 s on 16 vCPUs (AMD EPYC).", "Our DFT code, r²SCAN single point with electric field gradients (10 atoms, 1,024 k-points): 35 s on 4 vCPUs (AMD EPYC).", "Together these used 7.4 vCPU-minutes."]}}